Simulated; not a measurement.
{"formula": "Sr2GaTaO6", "space_group": "C2/m", "property": "relaxed structure and formation energy", "method": {"name": "r²SCAN", "program": "dft", "known_error": "On oxides and halides in our tests, it missed measured formation enthalpies by 0.07 eV per atom and volumes by 1% on average. Its competing phases and elements may have used any of our builds. Put on one zero, their energies agreed within 0.13 meV per atom in nine of ten, but about one magnetic run in fifty ended in another state."}, "notes": ["The values with spin–orbit coupling rest on a further run, with no atom moved. All the others leave it out.", "The hull is built from a list of measured and predicted phases of these elements, in the same method. Most of those were relaxed by a learned potential and then loosely by DFT, which in a few left the potential's cell as it was.", "In our tests the cohesive energies of 22 transition metals missed by 0.4 eV per atom on average, and a compound carries its elements' errors in proportion.", "A label such as O1 counts that element's sites, in the structure's order.", "In a wide-gap oxide of Ti, V, Nb, Ta, Mo or W, the gap in r²SCAN is typically 0 to 15% below the measured edge of absorption, by our tests."], "values": {"formation_energy_eV_per_atom": -3.051, "energy_above_hull_meV_per_atom": 0, "cohesive_energy_eV_per_atom": 6.19, "band_gap_eV": 4.6, "gap_is_direct": true, "least_direct_gap_eV": 4.6, "density_g_per_cm3": 7.07, "volume_Å3_per_atom": 12.26, "magnetic_order": "none", "formation_energy_with_spin_orbit_eV_per_atom": -3.05, "band_gap_with_spin_orbit_eV": 4.51, "least_direct_gap_with_spin_orbit_eV": 4.51, "dimensions_of_bonding": 3, "is_polar": false, "nearest_neighbours_Å": {"Ga–O": 1.98, "Ta–O": 1.98, "Sr–O": 2.59}, "neighbours": {"Sr": "12 O at 2.59 to 3.00 Å [SrO₁₂ cuboctahedron]", "Ga": "6 O at 1.98 Å [GaO₆ octahedron]", "Ta": "6 O at 1.98 Å [TaO₆ octahedron]", "O1": "1 Ta at 1.98 Å, 1 Ga at 1.98 Å (Ta–O–Ga 168°) and 4 Sr (1 at 2.59, 2 at 2.80 and 1 at 3.00 Å)", "O2": "1 Ta at 1.98 Å, 1 Ga at 1.98 Å (Ta–O–Ga 171°) and 4 Sr (1 at 2.67, 1 at 2.68 and 2 at 2.90 Å)"}, "shortest_distances_of_other_pairs_Å": {"Sr–Ga": 3.41, "Sr–Ta": 3.41, "Sr–Sr": 3.93, "Ga–Ta": 3.93}, "lowest_mixture_of_other_formulas": [{"formula": "Sr5Ta4O15", "space_group": "P-3c1", "share_of_atoms": 0.6, "formation_energy_eV_per_atom": -3.329, "structure_is_from": "the Materials Project"}, {"formula": "Sr3Ga4O9", "space_group": "P-1", "share_of_atoms": 0.4, "formation_energy_eV_per_atom": -2.548, "structure_is_from": "the Materials Project"}], "energy_above_that_mixture_meV_per_atom": -35}, "measured": ["Measured at 298 K, in space group I4/m: a = 5.575 Å and c = 7.895 Å (Barnes et al., Acta Crystallographica B, 2006; COD 2100516). The relaxed volume is 0.1% smaller. The relaxed crystal is less symmetric than the measured one: its cell's shape differs by strains of up to 0.3%, and its atoms are displaced by up to 0.15 Å.", "Measured on Sr2TaGaO6 (I4/m): volume 12.27 Å³/atom (298 K, diffraction)."], "structure": {"cell": {"a": 9.651, "b": 5.574, "c": 5.592, "beta": 125.39}, "sites": [["Sr", "4i", 0.2503, 0, 0.7515], ["Ga", "2a", 0, 0, 0], ["Ta", "2d", 0, 0.5, 0.5], ["O", "4i", 0.25, 0, 0.2885], ["O", "8j", 0.0197, 0.25, 0.7695]], "relaxed_in": "r²SCAN", "before_relaxation": {"source": "a guess, made by putting other elements into a known structure and scaling its cell", "space_group": "P2_1/c", "cell": {"a": 5.646, "b": 5.652, "c": 9.777, "beta": 125.25}, "sites": [["Sr", "4e", 0.25, 0.0234, 0.75], ["Ga", "2a", 0, 0, 0], ["Ta", "2d", 0.5, 0, 0.5], ["O", "4e", 0.1926, 0.0121, 0.2564], ["O", "4e", 0.2557, 0.7111, 0.0319], ["O", "4e", 0.3208, 0.2238, 0.0319]]}}, "notes_on_the_results": {"notes": ["DFT reaches this structure both by itself and after a learned potential has taken the relaxation's first steps. No distortion of lower symmetry was looked for, except any that an order of spins or orbitals brings, so the crystal may be unstable against one.", "The crystal's relaxation began in space group P2_1/c with 20 atoms in the primitive cell, and ended within 0.03 Å of the higher symmetry of space group C2/m.", "Through its 12 O, Sr shares faces with 6 Sr, 4 Ga and 4 Ta, and corners with 12 Sr. Through its 6 O, Ga shares faces with 8 Sr, and corners with 6 Ta. Through its 6 O, Ta shares faces with 8 Sr, and corners with 6 Ga.", "The formation energy is relative to fcc Sr (ferromagnetic in r²SCAN, unlike the real metal; the moments lower that metal by about 8 meV per Sr atom), α-Ga, bcc Ta and O₂ molecules.", "Another structure of this formula, a measured one (COD 2100516) in space group I4/m, is level with the crystal, and has nearly the same volume.", "No moments survive from a start with parallel spins.", "The band gap is direct, at Γ."]}, "run_times": {"relaxation_and_ground_state": ["The learned potential PET-MAD, first guess at the structure, which DFT may not use (20 atoms): 16 s on 4 vCPUs (AMD EPYC).", "r²SCAN single point, 5 runs: from 9 s (10 atoms, 48 k-points) to 27 s (20 atoms, 36 k-points, spin-polarised) on 4 vCPUs (Intel Xeon), summing to 91 s.", "r²SCAN relaxation, 2 runs (20 atoms): 8 s (150 k-points, 2 steps) and 12 s (36 k-points, 7 steps) on 16 vCPUs.", "r²SCAN relaxation, 2 runs: 9 s (10 atoms, 4×4×4 k-mesh, 2 steps) and 23 s (20 atoms, 24 k-points, 6 steps) on 4 vCPUs (Intel Xeon).", "r²SCAN single point with band energies, 2 runs (10 atoms, 4×4×4 k-mesh): 8 s (bands at 33 k-points) and 22 s (bands at 142 k-points) on 4 vCPUs (Intel Xeon).", "r²SCAN+SOC single point with band energies (10 atoms, 48 k-points, bands at 11 k-points): 21 s on 4 vCPUs (Intel Xeon).", "Together these used 18 vCPU-minutes."]}}